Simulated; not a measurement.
{"formula": "Sc6Bi3As2Te", "space_group": "C2/m", "property": "Bader charges", "method": {"name": "r²SCAN, with Bader's analysis of the density", "program": "our DFT code", "known_error": "In our tests on over 100 crystals, our DFT code's and VASP's mean charges of an element differed by 0.01 e in the median, and by about 0.3 e at most, in perchlorates, where our DFT code's match a calculation with all the electrons."}, "notes": ["A Bader charge is not an oxidation state: in a salt it's usually smaller, and in an alloy it also counts how the atoms share the space.", "Our own script averages the atoms' charges, and gives any maximum of the density on a bond between two like atoms of a non-metal or metalloid to those atoms.", "Electrons between the atoms, as in an electride, count as an atom's unless the density has a maximum there.", "The values leave out spin–orbit coupling."], "values": {"mean_charges_e": {"Sc": 1.59, "Bi": -1.5, "As": -1.83, "Te": -1.37}, "mean_basin_volumes_Å3": {"Sc": 12.2, "Bi": 39.2, "As": 33.1, "Te": 37.2}}, "structure": {"cell": {"a": 17.952, "b": 4.086, "c": 8.255, "beta": 103.74}, "sites": [["Sc", "4i", 0.1719, 0, 0.6064], ["Sc", "4i", 0.1742, 0, 0.0692], ["Sc", "4i", 0.4888, 0, 0.2417], ["Bi", "2a", 0, 0, 0], ["Bi", "4i", 0.3385, 0, 0.6679], ["As", "4i", 0.3314, 0, 0.1651], ["Te", "2c", 0, 0, 0.5]], "relaxed_in": "r²SCAN", "starting_structure": "a calculated one from the Alexandria database"}, "ground_state": {"method": "r²SCAN", "program": "our DFT code", "energy_above_hull_meV_per_atom": 55, "magnetic_order": "none"}, "run_times": {"this_property": ["Our DFT code, r²SCAN single point with Bader charges (12 atoms, 288 k-points): 19 s on 16 vCPUs (AMD EPYC)."]}}